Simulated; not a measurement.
{"reaction": "GaCl3(PMe3) → GaCl3 + PMe3", "what": "Loss of PMe3 from trichloro(trimethylphosphine)gallium as a neutral molecule, in the gas", "ligands": {"PMe3": "trimethylphosphine"}, "about": "Each species is calculated as one uncharged molecule in vacuum, in its lowest form found, whatever its form in a real solid, liquid or vapour. Molecules are chosen to fill series, and some have never been made.", "series": ["Loss of PMe3 from MCl3(PMe3) as a neutral molecule, in the gas", "Loss of L from GaCl3L as a neutral molecule, in the gas", "Loss of PMe3 from Ga(PMe3)Z3 as a neutral molecule, in the gas"], "method": {"program": "The DFT code, in Gaussian basis sets, with all electrons and scalar relativity (X2C).", "structures": "Shapes, conformers and spins were searched with the learned potential OrbMol-v2. The lowest few of each spin were then relaxed in PBE0-D3(BJ), which also gave the harmonic vibrations. That used x2c-TZVPPall on C and H, and the energies' basis on other atoms.", "energies": "Single points on those structures, each with a search for lower electronic states, in x2c-TZVPPall (quadruple zeta from K on) with added diffuse functions, and with no counterpoise correction. Open shells are unrestricted, and so is a singlet where that lowers it. Each species has the spin that is lowest in ωB97M-V, which is the main method. ωB97M(2) is a double hybrid.", "CCSD(T)": "On restricted Hartree–Fock orbitals, in x2c-TZVPPall, plus MP2's change on going to x2c-QZVPPall with added diffuse functions. Hf to Hg instead have cc-pwCVTZ-PP and cc-pwCVQZ-PP, with core potentials. The valence is correlated, with any shells just under it, and the rest is frozen. It isn't extrapolated to a complete basis.", "thermal_terms": "An ideal gas at 1 bar, of rigid rotors with PBE0-D3(BJ)'s unscaled harmonic vibrations. The entropy of modes under about 100 cm⁻¹ is damped by Grimme's formula. Only one conformer counts, so entropies and free energies of floppy molecules are rough. All the methods share these terms, and the spin–orbit shift.", "charges_and_bond_orders": "Intrinsic charges and spin populations come from the DFT code's own form of intrinsic atomic orbitals, and bond orders are Wiberg–Mayer indices in similar orbitals.", "spin_orbit_coupling": "Only degenerate radicals' first-order lowering is counted, from their PBE0 orbitals, or for a free atom from the DFT code's built-in PBE atom."}, "check_against_measurements": "On 25 measured binding enthalpies of neutral ligands (mostly CO on transition metals, and amines and ethers on group 13), ωB97M-V is off by a mean of 13 kJ/mol (12%), and misses the marks that were set beforehand. Its changes between like molecules are 52% off, and 23 of the 27 clear ones have the right sign. The other methods' mean errors are PBE0-D3(BJ) 14% (a miss), r²SCAN-D4 17% (a miss), ωB97M(2) 27% (a miss), CCSD(T) 9.9% on 18. CCSD(T)'s leaves out 2 cases with a free Cu atom or opposed spins, withheld by a rule made after this check showed that such values can be far off.", "check_of_the_search": "Of 139 random reactions that were searched again, with 2.5 times the effort and other random starts, 0 of 263 species and 2 of 32 saddles came out over 4 kJ/mol lower. The largest fall in a barrier was 41 kJ/mol (13%). The reaction enthalpies moved by a mean of 0.1 kJ/mol (0.04%). That leaves out 1 whose repeat hadn't ended.", "products_less_reactants": {"enthalpy_at_298_K_kJ_per_mol": {"ωB97M-V": 144.4, "PBE0-D3(BJ)": 156.8, "r²SCAN-D4": 154.2, "ωB97M(2)": 147.0, "CCSD(T)": 144.4}, "agreement": "The 5 values agree on its sign. They span 12 kJ/mol, or 9% of ωB97M-V's.", "its_parts_kJ_per_mol": {"ωB97M-V electronic energy": 151.9, "spin–orbit shift": 0.0, "PBE0-D3(BJ) zero-point energy": -5.4, "heating to 298 K": -2.0}, "PBE0-D3(BJ)_entropy_at_298_K_J_per_mol_K": 156, "ωB97M-V_Gibbs_energy_at_1_bar_kJ_per_mol": {"298 K": 98, "500 K": 64, "700 K": 30}, "D3(BJ)_dispersion's_part_of_PBE0's_value_kJ_per_mol": 21.7}, "the_broken_bond_in_PBE0-D3(BJ)": {"ligand": "PMe3", "distances_Å": {"Ga–P": 2.375}, "bond_order": 0.66, "relaxed_force_constant_N_per_m": 122, "ligand's_intrinsic_charge_e": 0.54, "ligand's_Bader_charge_e": 0.34, "electronic_energy_to_part_the_unrelaxed_fragments_kJ_per_mol": 228, "their_relaxation_afterwards_kJ_per_mol": {"the rest": -41, "the ligand": -24}}, "ceilings_on_the_rate": {"method": "A rough ceiling, as no path was searched: the equilibrium constant, times the rate at which the two products would rejoin if every collision of hard spheres 5 Å across did so, and at most kT/h. A barrier to rejoining, a change of spin or the need to line up makes the real rate lower, perhaps by powers of ten. It's the forward rate alone, in the high-pressure limit, so a small molecule at a reactor's pressure can be far slower, and a surface far faster. The rates aren't checked against measurements, and an error of 10 kJ/mol changes one 8-fold at 300 °C. The methods share their entropies, whose error can be tenfold too, and isn't in the spread.", "200 °C": {"log10_of_the_rate_per_s": {"ωB97M-V": 2.2, "PBE0-D3(BJ)": 0.8, "r²SCAN-D4": 1.1, "ωB97M(2)": 1.9, "CCSD(T)": 2.2}, "spread_across_methods_in_powers_of_ten": 1.4, "in_ωB97M-V": {"set_by": "the products' parting", "ΔH_kJ_per_mol": 142, "log10_of_the_prefactor_of_exp(−ΔH/RT)_per_s": 17.8}}, "300 °C": {"log10_of_the_rate_per_s": {"ωB97M-V": 5.0, "PBE0-D3(BJ)": 3.9, "r²SCAN-D4": 4.1, "ωB97M(2)": 4.8, "CCSD(T)": 5.0}, "spread_across_methods_in_powers_of_ten": 1.1, "in_ωB97M-V": {"set_by": "the products' parting", "ΔH_kJ_per_mol": 140, "log10_of_the_prefactor_of_exp(−ΔH/RT)_per_s": 17.8}}, "400 °C": {"log10_of_the_rate_per_s": {"ωB97M-V": 7.0, "PBE0-D3(BJ)": 6.0, "r²SCAN-D4": 6.2, "ωB97M(2)": 6.8, "CCSD(T)": 7.0}, "spread_across_methods_in_powers_of_ten": 1.0, "in_ωB97M-V": {"set_by": "the products' parting", "ΔH_kJ_per_mol": 139, "log10_of_the_prefactor_of_exp(−ΔH/RT)_per_s": 17.7}}}, "species": [{"species": "GaCl3(PMe3)", "name": "trichloro(trimethylphosphine)gallium", "formula": "C3H9Cl3GaP", "spin": "singlet", "starts_relaxed": {"by the learned potential": 32, "by DFT, until clearly higher": 2}, "in_PBE0-D3(BJ)": {"bonds_to_the_centre": [{"ligand": "Cl", "count": 3, "distances_Å": {"Ga–Cl": 2.165}, "bond_order": 0.85, "relaxed_force_constant_N_per_m": 195, "ligand's_intrinsic_charge_e": -0.38}, {"ligand": "PMe3", "count": 1, "distances_Å": {"Ga–P": 2.375}, "bond_order": 0.66, "relaxed_force_constant_N_per_m": 122, "ligand's_intrinsic_charge_e": 0.54}], "angles_degrees": {"Cl–Ga–Cl": [115], "Cl–Ga–P": [103]}, "centre's_charge_e": {"intrinsic": 0.6, "Bader": 1.53}, "dipole_moment_D": 8.36, "highest_filled_level_eV": -7.99, "orbital_gap_eV": 7.28, "zero_point_energy_kJ_per_mol": 311.0, "entropy_at_298_K_J_per_mol_K": 484, "strongest_harmonic_infrared_bands_[cm⁻¹,km/mol]": [[358, 28], [404, 151], [972, 58], [984, 92], [1317, 33]], "atoms_Å": "Ga 0.000 0.000 0.000; Cl 1.433 0.725 -1.453; Cl -1.699 -1.055 -0.830; Cl -0.476 1.389 1.593; C 0.195 -2.484 2.422; P 1.194 -1.716 1.128; C 1.702 -3.030 -0.002; C 2.691 -1.083 1.916; H 0.749 -3.271 2.935; H -0.103 -1.715 3.136; H -0.705 -2.900 1.969; H 0.813 -3.450 -0.473; H 2.333 -2.599 -0.780; H 2.248 -3.815 0.524; H 3.327 -0.637 1.151; H 2.410 -0.306 2.627; H 3.233 -1.877 2.431"}}, {"species": "GaCl3", "name": "gallium trichloride", "formula": "Cl3Ga", "spin": "singlet", "starts_relaxed": {"by the learned potential": 16, "by DFT, until clearly higher": 3}, "in_PBE0-D3(BJ)": {"bonds_to_the_centre": [{"ligand": "Cl", "count": 3, "distances_Å": {"Ga–Cl": 2.102}, "bond_order": 1.0, "relaxed_force_constant_N_per_m": 270, "ligand's_intrinsic_charge_e": -0.28}], "angles_degrees": {"Cl–Ga–Cl": [120]}, "centre's_charge_e": {"intrinsic": 0.84, "Bader": 1.62}, "dipole_moment_D": 0.01, "highest_filled_level_eV": -9.49, "orbital_gap_eV": 7.36, "zero_point_energy_kJ_per_mol": 10.2, "entropy_at_298_K_J_per_mol_K": 325, "strongest_harmonic_infrared_bands_[cm⁻¹,km/mol]": [[124, 14], [140, 11], [467, 178]], "atoms_Å": "Ga 0.000 0.000 0.000; Cl 0.460 -2.047 0.132; Cl -1.877 0.615 -0.720; Cl 1.421 1.433 0.589"}}, {"species": "PMe3", "name": "trimethylphosphine", "formula": "C3H9P", "smiles": "CP(C)C", "spin": "singlet"}], "run_times": ["search over shapes, conformers and spins, with the learned potential OrbMol-v2, 3 runs (4 to 17 atoms): 17 to 70 s each on 4 vCPUs (AMD EPYC).", "PBE0-D3(BJ) relaxations and vibrations, in the DFT code (17 atoms): 337 s on 8 vCPUs (AMD EPYC).", "single points in four functionals, with PBE0's charges and bond orders, in the DFT code (17 atoms): 126 s on 8 vCPUs (AMD EPYC).", "PBE0-D3(BJ) relaxations and vibrations, in the DFT code, 2 runs (4 to 13 atoms): 23 to 84 s each on 4 vCPUs (AMD EPYC).", "single points in four functionals, with PBE0's charges and bond orders, in the DFT code, 2 runs (4 to 13 atoms): 20 to 56 s each on 4 vCPUs (AMD EPYC).", "CCSD(T) in a triple-zeta basis, and MP2 in a quadruple-zeta one, in the DFT code, 2 runs (13 to 17 atoms): 18 to 422 s each on 16 vCPUs (AMD EPYC).", "CCSD(T) in a triple-zeta basis, and MP2 in a quadruple-zeta one, in the DFT code (4 atoms): 9 s on 8 vCPUs (AMD EPYC).", "PBE0-D3(BJ) single points of the two unrelaxed fragments, in the DFT code (4 atoms): 12 s on 4 vCPUs (AMD EPYC)."]}